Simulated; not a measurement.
{"formula": "LaS", "space_group": "Fm-3m", "property": "orbital make-up of the electronic states", "method": {"name": "r²SCAN+rVV10, with Löwdin's projections of the states", "program": "our DFT code", "known_error": "In our tests on 61 crystals, our DFT code and VASP agreed within 0.05 eV on a centre and 1 point on a share nine times in ten, but another choice of orbitals often changes a share by 10 to 60% of itself, and typically moves a centre by 0.1 eV, or by 0.3 for an early metal's d and 0.7 for a metal's p."}, "notes": ["Our DFT code projects the states on free atoms' orbitals, made orthogonal by Löwdin's method, and our own script averages over energy, so counts and shares are approximate.", "A shell's centre is the mean energy of the middle 80% of its filled states, over all its element's atoms, and its marks are the means around their 10% and 90% points. Its count includes its share of the bonds, so a formally empty shell has one too.", "Energies are from the Fermi level, and states are counted down to −12 eV, or −17 for La 5d and S 3p. A shell may have gaps between its marks, so its centre is a mean and needn't be a level. Weight in a distant band can pull a mark far out, and the centre too.", "Densities of states are of both spins, and are converged to about 5%, except beside narrow peaks and in dips. Those at the Fermi level are averaged over about 0.1 eV, so beside a steep edge they take in its tail.", "The rest of the states lies in shells that aren't named, such as most elements' outer s, or in no orbital, as between the atoms. Most metals' empty p shells aren't projected on, so their neighbours' counts and shares take in part of that weight.", "The d shell of La is wide enough to take in part of the neighbours' states, so its weight in the filled states and at the Fermi level can be too high.", "The f shell of La is empty in the free atom, so its count is mixed in from other states, and its weight in the filled states and at the Fermi level depends much on the projection."], "values": {"filled_shells": {"La 5d": {"electrons_per_atom": 2.1, "centre_eV": null, "lower_mark_eV": null, "upper_mark_eV": -0.3}, "La 4f": {"electrons_per_atom": 0.2, "centre_eV": -2.43, "lower_mark_eV": -4.9, "upper_mark_eV": -0.1}, "S 3p": {"electrons_per_atom": 4.5, "centre_eV": -4.65, "lower_mark_eV": -5.5, "upper_mark_eV": -4.0}}, "states_at_the_fermi_level_per_eV_per_atom": 0.57, "mean_states_per_eV_per_atom_in_ranges_from_the_fermi_level": {"−1.5 to 0 eV": 0.31, "−0.3 to 0 eV": 0.5, "0 to 0.3 eV": 0.59, "0 to 1.5 eV": 0.85}, "shares_at_the_fermi_level_percent": {"La 5d": 71, "La 4f": 18, "S 3p": 5, "the rest": 6}, "states_at_the_fermi_level_per_eV_per_atom_of_its_element": {"La 5d": 0.81, "La 4f": 0.2, "S 3p": 0.063}}, "structure": {"cell": {"a": 5.866}, "sites": [["La", "4a", 0, 0, 0], ["S", "4b", 0.5, 0.5, 0.5]], "relaxed_in": "r²SCAN+rVV10", "starting_structure": "a measured one from the Crystallography Open Database"}, "ground_state": {"method": "r²SCAN+rVV10", "program": "our DFT code", "energy_above_hull_meV_per_atom": 0, "magnetic_order": "none"}, "notes_on_the_results": {"notes": ["Part of La 5d lies far down, among the s bands, which pull its lower mark down to −9.7 eV, and can pull its centre too, which comes out at −3.43 eV, so neither is given as a value.", "Within 1.5 eV of the Fermi level the density of states, per eV and atom and averaged over about 0.1 eV, is highest (2.47) at the upper end of that range. Within 1.5 eV of the Fermi level it is lowest (0.13) at the lower end of that range."]}, "run_times": {"this_property": ["Our DFT code, r²SCAN+rVV10 single point with density of states (2 atoms, 11×11×11 k-mesh, 19×19×19 k-mesh for the density of states): 3 s on 4 vCPUs (AMD EPYC)."]}}